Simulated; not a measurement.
{"formula": "LaSc2Mg3", "space_group": "P4/mmm", "property": "altermagnetism and spin splitting", "method": {"name": "r²SCAN", "program": "dft", "known_error": "Its classing of a given order agreed with a second analysis for all 137 antiferromagnets in our tests, so it is as sure as the calculated order and structure."}, "caution": "The crystal's structure or ground state is in some doubt; see the notes after the results.", "structure": {"cell": {"a": 3.556, "c": 12.256}, "sites": [["La", "1a", 0, 0, 0], ["Sc", "2g", 0, 0, 0.3532], ["Mg", "1d", 0.5, 0.5, 0.5], ["Mg", "2h", 0.5, 0.5, 0.198]], "relaxed_in": "r²SCAN", "starting_structure": "a calculated one from the Alexandria database"}, "values": {"is_altermagnet": false, "largest_spin_moment_within_a_sphere_μB": 0.22}, "ground_state": {"method": "r²SCAN", "program": "dft", "energy_above_hull_meV_per_atom": 49, "magnetic_order": "antiferromagnetic"}, "notes_on_the_results": {"notes": ["In the calculated order, spins are parallel out to 3.56 Å, and opposed in all of the Sc–Sc pairs at 3.60 Å and in none at 5.03 Å. The real crystal's pattern can be another.", "It isn't an altermagnet, since a translation takes one spin's atoms to the other's, which makes the two spins' bands the same at every k-point. None of the orders that were searched is one.", "The remaining notes are on the crystal's structure and ground state.", "DFT often gives a metal weak moments that the real one lacks, so this one's may not be real."]}}